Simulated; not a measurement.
{"formula": "Na2RaU2O7", "space_group": "I4/mmm", "property": "electric field gradients and quadrupole couplings", "method": {"name": "r²SCAN+U (U = 1 eV on uranium)", "program": "dft", "known_error": "In our tests on 74 crystals, none a known magnet or with a U, 83 quadrupole couplings lay typically 10% from the measured ones, but small ones can be far off, and in four salts with nearly degenerate d orbitals Fe's Mössbauer splittings were mostly 1.6 to 3 times too large."}, "notes": ["The gradients are for atoms at rest. Vzz is the tensor's principal value of largest size. A coupling is the size of eQVzz/h, for the isotope's tabulated quadrupole moment Q (Stone, IAEA, INDC(NDS)-0833, 2021). A site's number counts its element's sites in the structure's order.", "Spin–orbit coupling is left out, which can move the gradients at and beside U. In our tests it moved some heavy elements' by next to nothing, and Bi's in Bi₂Se₃ by over half.", "We haven't compared a gradient at Ra with measurement, so the known error doesn't cover it.", "The gradients are those of the magnetic state, whose order, uneven filling of the orbitals or slight distortion can give a site a gradient or an asymmetry that the structure's symmetry forbids. Where it makes a site's atoms differ, the largest is given. An NQR line leaves out the hyperfine field of that order, which would split it.", "The remaining notes are on the crystal's structure and ground state.", "Nearly all the compounds of Ra from which the hull is built are copies of like elements' compounds, so a missing competing phase is likelier than usual.", "The ground state's moments on uranium are the spins alone, without the orbital moments that spin–orbit coupling brings. The real moments on uranium, and their order, may be quite different, or they may vanish.", "In our tests on UO₂, CeO₂ and CeF₃, the gap in r²SCAN+U was about 1 to 3 eV too narrow (against the measured gaps in Chen and Kaltsoyannis, J. Phys. Chem. C 126, 11426, 2022; Lukens et al., Chemical Science, 2023; and Itoh et al., Journal of Luminescence, 2009).", "With spin–orbit coupling a gap in r²SCAN+U is usually too narrow, so it needn't be nearer the real one than the gap without.", "r²SCAN+U can choose the wrong magnetic order, or give one to a crystal that really has none."], "caution": "The crystal's structure or ground state is in some doubt; see the notes after the results.", "values": {"sites": {"Na": {"Vzz_1e21_V_per_m2": 1.48, "asymmetry": 0.0, "Vzz_axis": "along c", "isotope": "23Na", "quadrupole_coupling_size_MHz": 3.73, "highest_NQR_line_MHz": 1.86}, "Ra": {"Vzz_1e21_V_per_m2": -7.59, "asymmetry": 0.0}, "U": {"Vzz_1e21_V_per_m2": null}, "O1": {"Vzz_1e21_V_per_m2": 1.88, "asymmetry": 0.0, "isotope": "17O", "quadrupole_coupling_size_MHz": 1.16, "highest_NQR_line_MHz": 0.349}, "O2": {"Vzz_1e21_V_per_m2": -0.096, "asymmetry": 0.0, "isotope": "17O", "quadrupole_coupling_size_MHz": 0.06, "highest_NQR_line_MHz": 0.018}, "O3": {"Vzz_1e21_V_per_m2": 0.66, "asymmetry": 0.0, "isotope": "17O", "quadrupole_coupling_size_MHz": 0.409, "highest_NQR_line_MHz": 0.123}}}, "structure": {"cell": {"a": 4.394, "c": 19.942}, "sites": [["Na", "4d", 0, 0.5, 0.25], ["Ra", "2a", 0, 0, 0], ["U", "4e", 0, 0, 0.389], ["O", "2b", 0, 0, 0.5], ["O", "4e", 0, 0, 0.2886], ["O", "8g", 0, 0.5, 0.1023]], "relaxed_in": "r²SCAN+U (U = 1 eV on uranium)", "starting_structure": "a guess, made by putting other elements into another crystal's structure, with its cell estimated from like compounds, by learned potentials and a fit to DFT's volumes"}, "ground_state": {"method": "r²SCAN+U", "program": "dft", "energy_above_hull_meV_per_atom": 3, "magnetic_order": "antiferromagnetic"}, "notes_on_the_results": {"notes": ["In 10²¹ V/m², Vzz comes out as +1.42 (asymmetry 0.00) at U. That isn't given as a value, since the f shell may be partly filled, and this calculation can't be relied on for which of its orbitals are filled.", "The remaining notes are on the crystal's structure and ground state.", "The electrons with a U may settle in several states, and this is the lowest that a search found in this cell."]}, "run_times": {"this_property": ["r²SCAN+U single point with electric field gradients (24 atoms, 100 k-points, spin-polarised): 46 s on 16 vCPUs (Intel Xeon)."]}}